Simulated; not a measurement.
{"formula": "TmMnO3", "space_group": "P6_3cm", "property": "refractive index and optical absorption", "method": {"name": "r²SCAN+U by independent particles, moved to HSE06's gap, without excitons, local fields, phonons or spin–orbit coupling", "program": "our DFT code", "known_error": "We have no test on magnets or with 4f electrons held in the core, and in our tests on 54 other crystals with direct gaps over 1.2 eV, it missed the refractive index measured below the gap by 3% on average."}, "notes": ["The onsets share the error of HSE06's gap. In our tests on 44 magnetic insulators of 3d metals, HSE06 missed the measured gap, mostly an edge of absorption, by 0.7 eV on average, and was usually too wide.", "The remaining notes are on the crystal's structure and ground state.", "Tm is calculated as trivalent, with its 4f electrons held in the core, so their moment and levels are left out. Its PAW file is pslibrary's, regenerated with an added f projector that was set by agreement with VASP.", "Tm's empty 4f level may really lie below the conduction band, and narrow the gap.", "In our tests on oxides, the gap in r²SCAN with a U missed measured ones by 0.5 eV on average, and was about as often too wide as too narrow.", "r²SCAN+U can choose the wrong magnetic order, or give one to a crystal that really has none."], "caution": "Some of these results are doubtful; see the notes after them.", "structure": {"cell": {"a": 6.046, "c": 11.359}, "sites": [["Tm", "2a", 0, 0, 0], ["Tm", "4b", "1/3", "2/3", 0.0454], ["Mn", "6c", 0.3335, 0, 0.2758], ["O", "2a", 0, 0, 0.3014], ["O", "4b", "1/3", "2/3", 0.254], ["O", "6c", 0.3048, 0, 0.1111], ["O", "6c", 0.3614, 0, 0.4401]], "relaxed_in": "r²SCAN+U (U = 1.7 eV on Mn)", "starting_structure": "a calculated one from the Materials Project"}, "values": {"refractive_index_at_long_wavelengths": 2.07, "electronic_permittivity": 4.3, "refractive_index_at_589_nm": 2.17, "refractive_index_at_589_nm_by_polarisation": {"across c": 2.15, "along c": 2.21}, "birefringence_at_long_wavelengths": 0.104, "birefringence_at_589_nm": 0.071, "abbe_number": null, "onset_of_direct_absorption_at_1_per_μm_eV": 2.67, "onset_above_band_gap_eV": 0.01, "onset_of_direct_absorption_at_10_per_μm_eV": 4.06, "direct_absorption_at_589_nm_per_μm": 0, "efficiency_of_an_ideal_solar_cell_0.5_μm_thick_by_direct_absorption_percent": 9.3}, "ground_state": {"method": "r²SCAN+U", "program": "our DFT code", "energy_above_hull_meV_per_atom": 0, "magnetic_order_without_4f_moments": "ferrimagnetic", "kind_of_order_is_decided_in_this_method": false}, "notes_on_the_results": {"notes": ["Every transition is moved up by 1.32 eV, which makes the least direct gap 2.66 eV, as in HSE06. That is also its band gap.", "The transition across r²SCAN+U's least direct gap, at Γ, is weak: its Kane energy 2|p|²/m is 0.37 eV, as a mean over polarisations (0.56 across c and 0.00 along c). No transition at that point up to 3.0 eV higher has a mean Kane energy of 1 eV.", "Some polarisation reaches 1 per μm at 2.66 eV, and at 3.60 eV all of them do, a spread of 0.95 eV. By axis, it is first reached at 2.66 eV across c and 3.60 eV along c.", "Up to 10 eV, the mean ε₂, smoothed by 0.1 eV, has peaks of 1.1 at 2.9 eV, 1.9 at 4.2 eV and 3.8 at 7.5 eV.", "The mean index rises by 0.1350 from 656 to 486 nm, for an Abbe number of 8.7, which doesn't count, since the crystal absorbs at or near those wavelengths.", "Sunlight (AM1.5G) offers 4.4 mA/cm² above the band gap of 2.66 eV, of which a film 500 nm thick on a mirror, with no reflection at its front, absorbs 4.3. With only the radiative loss of a perfect absorber with that gap, a film's efficiency would be 9.3%.", "In a magnet one shift for all transitions is crude, and those within an ion's own shell, which colour many such crystals, are missing. Its magnetic order, with its orbitals, has less symmetry than the given structure, and so adds to any difference between polarisations. Domains, or warmth, would average that part out. The 4f electrons of Tm are held in the core, so every transition from or to them is missing, and the real crystal can absorb light below these onsets.", "The order of its spins splits polarisations that the given structure makes alike, so the spread of the onsets is unsure, and the birefringence may owe something to that order.", "The remaining notes are on the crystal's structure and ground state.", "The magnetic order is undecided, since the lowest states are too close to rank with confidence.", "The gap depends on the order: in r²SCAN+U and on the same k-points, another state, with opposed spins and no net moment, has a gap that is 0.05 eV wider."]}, "run_times": {"this_property": ["Our DFT code, HSE06 single point with band energies (30 atoms, 24 k-points, bands at 3 k-points, spin-polarised): 9.0 min on 16 vCPUs (AMD EPYC).", "Our DFT code, r²SCAN+U single point with independent-particle optics (30 atoms, 144 k-points, 278 bands, k·p interpolation between the k-points, spin-polarised): 3.5 min on 16 vCPUs (AMD EPYC).", "Our DFT code, r²SCAN+U single point with independent-particle optics (30 atoms, 144 k-points, 1 k-point for the optics, 98 empty bands, spin-polarised): 2.2 min on 16 vCPUs (AMD EPYC).", "Together these used 3.9 vCPU-hours."]}}